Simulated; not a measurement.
{"formula": "Zn4SeS3", "space_group": "P-43m", "property": "a dopant's or impurity's charge states, levels and formation energy", "of": {"defect": "interstitial P"}, "series": ["Guests between the atoms in Zn4SeS3 (P-43m)", "P between the atoms in different crystals"], "results": {"r²SCAN": {"method": {"name": "r²SCAN supercell at one k-point, searched from several starting structures in PBEsol, corrected for its size, and set against HSE06's band edges, with the energies of the states that are stable or nearly so from a larger supercell of 96 atoms", "program": "VASP 6.6.1 for the supercells and the alignment of the band edges, and our DFT code for the host's permittivities, gap in HSE06 and competing phases, with our own scripts for the search, the relaxations and the size correction", "known_error": "As it's run here, against 10 measured levels of interstitials (all in Si or Ge), this method was 0.08 eV off on average, or 7% of the gap (18% at worst), where guessing mid-gap is 27% off. Any that it didn't find in the gap (2) count as at its edge. That passed our mark. The tests of the method as it's run here weren't blind: the calculation, and our rules for which values count, were refined after results on those cases had been seen, though nothing was fitted to them. Formation energies were checked only for 8 interstitial 3d metals in Si, and were 0.43 eV (16%) from measured ones on average, and mostly too low.", "formation_energies": "They are VASP's, all raised by 0.04 eV, which is our DFT code's difference from it on single points at a charge of 0, each with its own elements. That is because VASP's PAW files here are lighter."}, "values": {"host_band_gap_in_HSE06_eV": 3.03, "stable_charges": [3, 2, 1, 0, -1], "transition_levels": [{"charges": "+3/+2", "above_valence_band_eV": 0.39, "below_conduction_band_eV": 2.64}, {"charges": "+2/+1", "above_valence_band_eV": 0.49, "below_conduction_band_eV": 2.54}, {"charges": "+1/0", "above_valence_band_eV": 0.96, "below_conduction_band_eV": 2.07}, {"charges": "0/-1", "above_valence_band_eV": 2.13, "below_conduction_band_eV": 0.9}], "formation_energy_with_fermi_level_at_valence_band_top_eV": {"+5": 2.15, "+4": 2.09, "+3": 1.46, "+2": 1.85, "+1": 2.35, "0": 3.31, "-1": 5.44}, "formation_energy_with_fermi_level_in_mid_gap_eV": 3.31, "growth_for_these_energies": {"favours_the_defect": "most", "chemical_potentials_from_elements_at_0_K_eV": {"P": 0.0}, "in_equilibrium_with": ["elemental P"]}, "unpaired_electrons": {"+3": 0, "+2": 1, "+1": null, "0": 1, "-1": 0}, "capture_of_a_carrier": {"charge_before": 1, "captures": "electron", "zero_phonon_line_eV": 2.07, "relaxation_energy_eV": 1.99, "mean_phonon_energy_meV": null, "huang_rhys_factor": null, "classical_barrier_to_nonradiative_capture_eV": null, "emission_peak_if_radiative_eV": null, "emission_width_at_300_K_eV": null}}, "bader_charges": {"method": "Bader's partition of r²SCAN's density in our DFT code, on VASP's structures and spins, in units of e. They are usually much smaller than formal charges.", "by_the_cell's_charge": {"+3": {"guest": 0.69, "nearest_neighbours": [{"element": "Se", "count": 1, "mean_charge": -0.62, "in_the_perfect_crystal": -0.84}, {"element": "S", "count": 2, "mean_charge": -0.79, "in_the_perfect_crystal": -0.97}]}, "+2": {"guest": 0.4, "nearest_neighbours": [{"element": "Zn", "count": 1, "mean_charge": 0.88, "in_the_perfect_crystal": 0.94}, {"element": "Se", "count": 1, "mean_charge": -0.58, "in_the_perfect_crystal": -0.84}, {"element": "S", "count": 1, "mean_charge": -0.82, "in_the_perfect_crystal": -0.97}]}, "+1": {"guest": 0.13, "nearest_neighbours": [{"element": "Zn", "count": 1, "mean_charge": 0.82, "in_the_perfect_crystal": 0.94}, {"element": "Se", "count": 1, "mean_charge": -0.63, "in_the_perfect_crystal": -0.84}, {"element": "S", "count": 1, "mean_charge": -0.84, "in_the_perfect_crystal": -0.97}]}, "0": {"guest": 0.1, "nearest_neighbours": [{"element": "Zn", "count": 2, "mean_charge": 0.84, "in_the_perfect_crystal": 0.93}, {"element": "S", "count": 1, "mean_charge": -1.01, "in_the_perfect_crystal": -0.97}]}, "−1": {"guest": -0.34, "nearest_neighbours": [{"element": "Zn", "count": 3, "mean_charge": 0.85, "in_the_perfect_crystal": 0.94}, {"element": "S", "count": 1, "mean_charge": -0.98, "in_the_perfect_crystal": -0.97}]}}}, "second_code": {"method": "Our DFT code repeated the stable states in r²SCAN as single points on VASP's structures and spins, with its own PAW files and its own energies of the elements. It then searched each for a lower electronic state, with the spin free and the atoms held. The structures, the band edges, any change in a larger supercell and any hydrogen-like estimate are taken from the first calculation, so those aren't checked.", "levels_above_valence_band": {"(+3/+2)": {"VASP_eV": 0.39, "dft_eV": 0.42, "difference_as_percent_of_the_gap": 0.7}, "(+2/+1)": {"VASP_eV": 0.49, "dft_eV": 0.49, "difference_as_percent_of_the_gap": 0.0}, "(+1/0)": {"VASP_eV": 0.96, "dft_eV": 1.01, "difference_as_percent_of_the_gap": 1.6}, "(0/−1)": {"VASP_eV": 2.13, "dft_eV": 2.1, "difference_as_percent_of_the_gap": -1.1}}, "formation_energy_from_the_elements_in_mid_gap": {"VASP_eV": 3.27, "dft_eV": 3.31, "difference_as_percent": 1.1}, "search_by_charge": {"+3": "It found no state more than 0.05 eV lower.", "+2": "It found no state more than 0.05 eV lower.", "+1": "It found no state more than 0.05 eV lower.", "0": "It found no state more than 0.05 eV lower.", "−1": "It found no state more than 0.05 eV lower."}}, "g0w0": {"method": "Our DFT code ran G₀W₀ from r²SCAN, without spin–orbit coupling, on the host's own cell, with a k-mesh of 3×3×3, and on the defect's closed shells, with the supercell's 48 sites and one k-point. A closed shell's quasiparticle gives the level with the atoms held, and our own code corrects that for the cell's size, taking its charge as a point. VASP's energy of the relaxation that follows is added where an electron leaves, and subtracted where one arrives. A level that takes several electrons at once is the mean of its steps. These levels weren't converged in the cell's size or checked against measurements, and a d or f level can depend strongly on the functional from which G₀W₀ starts.", "host's_gap_eV": 3.4, "levels": {"(+3/+2)": {"r²SCAN's_level_as_percent_of_HSE06's_gap": 13, "G₀W₀'s_level_above_its_valence_band_eV": 0.71, "as_percent_of_its_gap": 21, "steps": [{"from_charge": 3, "to_charge": 2, "G₀W₀'s_level_with_the_atoms_held_eV": 1.79, "r²SCAN's_relaxation_energy_eV": 1.03, "change_in_a_larger_supercell_eV": -0.05}]}, "(+2/+1)": {"r²SCAN's_level_as_percent_of_HSE06's_gap": 16, "G₀W₀'s_level_above_its_valence_band_eV": 0.61, "as_percent_of_its_gap": 18, "steps": [{"from_charge": 1, "to_charge": 2, "G₀W₀'s_level_with_the_atoms_held_eV": 0.2, "r²SCAN's_relaxation_energy_eV": 0.37, "change_in_a_larger_supercell_eV": 0.04}]}, "(+1/0)": {"r²SCAN's_level_as_percent_of_HSE06's_gap": 32, "G₀W₀'s_level_above_its_valence_band_eV": 1.35, "as_percent_of_its_gap": 40, "steps": [{"from_charge": 1, "to_charge": 0, "G₀W₀'s_level_with_the_atoms_held_eV": 3.34, "r²SCAN's_relaxation_energy_eV": 1.99}]}, "(0/−1)": {"r²SCAN's_level_as_percent_of_HSE06's_gap": 70, "G₀W₀'s_level_above_its_valence_band_eV": 2.37, "as_percent_of_its_gap": 70, "steps": [{"from_charge": -1, "to_charge": 0, "G₀W₀'s_level_with_the_atoms_held_eV": 1.86, "r²SCAN's_relaxation_energy_eV": 0.7, "change_in_a_larger_supercell_eV": -0.19}]}}}}, "HSE06": {"method": {"name": "HSE06 supercell at one k-point, with the atoms relaxed from where r²SCAN left them after a search in PBEsol, and corrected for its size, with r²SCAN's changes of energy in a larger supercell of 96 atoms", "program": "Our DFT code, after the semilocal runs in VASP 6.6.1, with our own scripts for the search, the relaxations and the size correction", "known_error": "As it's run here, against 9 measured levels of interstitials (all in Si or Ge), this method was 0.13 eV off on average, or 12% of the gap (28% at worst), where guessing mid-gap is 26% off. Any that it didn't find in the gap (2) count as at its edge. That missed our pass mark, since it lacked over a fifth of the levels. It gave no value for 1 more. The tests of the method as it's run here weren't blind: the calculation, and our rules for which values count, were refined after results on those cases had been seen, though nothing was fitted to them."}, "values": {"host_band_gap_eV": 3.03, "stable_charges": [3, 1, 0, -1], "further_charges_may_be_stable": true, "transition_levels": [{"charges": "+3/+1", "above_valence_band_eV": 0.48, "below_conduction_band_eV": 2.56}, {"charges": "+1/0", "above_valence_band_eV": 1.17, "below_conduction_band_eV": 1.86}, {"charges": "0/-1", "above_valence_band_eV": 2.07, "below_conduction_band_eV": 0.96}], "capture_of_a_carrier": {"charge_before": 1, "captures": "electron", "zero_phonon_line_eV": 1.86, "relaxation_energy_eV": 2.01, "mean_phonon_energy_meV": null, "huang_rhys_factor": null, "classical_barrier_to_nonradiative_capture_eV": null, "emission_peak_if_radiative_eV": null, "emission_width_at_300_K_eV": null}}}, "DD-RSH-CAM": {"method": {"name": "DD-RSH-CAM supercell at one k-point, with the atoms relaxed from where r²SCAN left them after a search in PBEsol, and corrected for its size, with r²SCAN's changes of energy in a larger supercell of 96 atoms", "program": "Our DFT code, after the semilocal runs in VASP 6.6.1, with our own scripts for the search, the relaxations and the size correction", "known_error": "As it's run here, against 9 measured levels of interstitials (all in Si or Ge), this method was 0.23 eV off on average, or 20% of the gap (54% at worst), and mostly too high, where guessing mid-gap is 26% off. Any that it didn't find in the gap (2) count as at its edge. That missed our pass mark, since it lacked over a fifth of the levels. It gave no value for 1 more. The tests of the method as it's run here weren't blind: the calculation, and our rules for which values count, were refined after results on those cases had been seen, though nothing was fitted to them."}, "values": {"host_band_gap_eV": 3.71, "stable_charges": [5, 3, 1, 0, -1], "further_charges_may_be_stable": true, "transition_levels": [{"charges": "+5/+3", "above_valence_band_eV": 0.11, "below_conduction_band_eV": 3.6}, {"charges": "+3/+1", "above_valence_band_eV": 0.84, "below_conduction_band_eV": 2.86}, {"charges": "+1/0", "above_valence_band_eV": 1.65, "below_conduction_band_eV": 2.05}, {"charges": "0/-1", "above_valence_band_eV": 2.44, "below_conduction_band_eV": 1.27}], "capture_of_a_carrier": {"charge_before": 1, "captures": "electron", "zero_phonon_line_eV": 2.05, "relaxation_energy_eV": 2.03, "mean_phonon_energy_meV": null, "huang_rhys_factor": null, "classical_barrier_to_nonradiative_capture_eV": null, "emission_peak_if_radiative_eV": null, "emission_width_at_300_K_eV": null}}}}, "agreement": "The functionals r²SCAN, HSE06 and DD-RSH-CAM agree that this defect can turn positive (a donor level) or negative (an acceptor level), but not on its charges: in r²SCAN it is stable at a charge of +3, +2, +1, 0 and −1; in HSE06 at +3, +1, 0 and −1; in DD-RSH-CAM at +5, +3, +1, 0 and −1. A level counts here however deep it is, and needn't dope the crystal. Further charges may be stable in HSE06 and DD-RSH-CAM. Of the levels that can be compared, (+1/0) differs most: r²SCAN, HSE06 and DD-RSH-CAM put it 32%, 39% and 44% of the way up their gaps, and differ by 12% of the gap. These results aren't independent: the hybrids start from r²SCAN's structures and spins, or from each other's, and try no other charge, and r²SCAN takes HSE06's band edges.", "formation_energy_from_the_elements_in_mid_gap": {"about": "The guest comes from its element at 0 K, and any atom that it replaces returns to its own, so no compound limits their chemical potentials. The Fermi level is in the middle of HSE06's gap, and each method has its own lowest charge there. The elements have r²SCAN's structures and magnetic orders in each method, but for weak moments and moves worth under 0.05 eV, and any change that r²SCAN found in a larger supercell is added in each. Unless it's noted otherwise, the r²SCAN and rev-vdW-DF2 values are VASP's, shifted by our DFT code's difference from it on single points in r²SCAN. The HSE06 value comes from the same code and supercells as its levels, with no dispersion forces. The rev-vdW-DF2 value comes from single points in VASP on r²SCAN's structures and spins, at each charge within 0.5 eV of the lowest in r²SCAN. HSE06's and rev-vdW-DF2's formation energies haven't been checked against measurements.", "r²SCAN": {"program": "VASP, shifted towards our DFT code", "charge": 0, "energy_eV": 3.31}, "HSE06": {"program": "our DFT code", "charge": 0, "energy_eV": 3.53, "by_charge_with_fermi_level_at_valence_band_top_eV": {"+3": 1.4, "+1": 2.36, "0": 3.53, "−1": 5.6}}, "rev-vdW-DF2": {"program": "VASP, shifted towards our DFT code", "charge": 0, "energy_eV": 3.35}, "agreement": {"on_the_sign": "they agree", "spread_eV": 0.22, "spread_as_percent_of_the_mean_size": 6}}, "explaining_quantities": {"about": "These are for the first supercell, and the charges that came out stable, except those whose energy is only an estimate. Each functional relaxes from the last one's structure, and stops once it's predicted to gain under 8 meV more (16 in r²SCAN, after its first step), so distances may be a few hundredths of an Å off its own minimum, or still the last one's. One k-point can split bonds that should be equal, by as much as 6% for a soft centre in a narrow gap, and so a splitting of that size doesn't show a real distortion. A guest's move off its site may be false too. Orbitals are Kohn–Sham ones at the supercell's one k-point, which misses the band edges, and count from that functional's own valence-band top with no correction for the cell's charge, so they aren't transition levels. The nearest atoms needn't all be bonded.", "host_band_edges_on_r²SCAN's_structure_with_the_mean_potentials_aligned": {"r²SCAN": {"valence_band_top_eV": 0.0, "conduction_band_bottom_eV": 2.4}, "HSE06": {"valence_band_top_eV": -0.42, "conduction_band_bottom_eV": 2.62}}, "host_static_permittivity_in_r²SCAN_principal_values": [8.8, 8.8, 8.8], "r²SCAN": {"moments_and_shares": "within VASP's atomic spheres", "by_charge": {"+3": {"nearest_atoms_Å": {"S": [2.13, 2.14], "Se": [2.42], "Zn": [2.62]}, "largest_move_of_a_host_atom_Å": 0.63, "the_cell's_moment_μB": 0, "highest_filled_orbital": {"eV": -0.48, "percent_on_the_guest": 12}, "lowest_empty_orbital": {"eV": 1.77, "percent_on_the_guest": 32}}, "+2": {"nearest_atoms_Å": {"S": [2.09], "Se": [2.31], "Zn": [2.38, 2.86]}, "largest_move_of_a_host_atom_Å": 1.07, "the_cell's_moment_μB": 1, "moment_on_the_guest_μB": 0.24, "highest_filled_orbital": {"eV": 0.0, "percent_on_the_guest": 26}, "lowest_empty_orbital": {"eV": 0.79, "percent_on_the_guest": 32}}, "+1": {"is_settled": false, "nearest_atoms_Å": {"S": [2.15], "Zn": [2.22, 2.95], "Se": [2.35]}, "largest_move_of_a_host_atom_Å": 1.02, "the_cell's_moment_μB": 0, "highest_filled_orbital": {"eV": 0.48, "percent_on_the_guest": 31}, "lowest_empty_orbital": {"eV": 2.51, "percent_on_the_guest": 35}}, "0": {"nearest_atoms_Å": {"S": [2.02], "Zn": [2.26, 2.28, 3.22]}, "largest_move_of_a_host_atom_Å": 1.17, "the_cell's_moment_μB": 1, "moment_on_the_guest_μB": 0.35, "highest_filled_orbital": {"eV": 0.62, "percent_on_the_guest": 21}, "lowest_empty_orbital": {"eV": 2.05, "percent_on_the_guest": 52}}, "-1": {"nearest_atoms_Å": {"S": [2.09], "Zn": [2.24, 2.27, 2.46]}, "largest_move_of_a_host_atom_Å": 1.42, "the_cell's_moment_μB": 0, "highest_filled_orbital": {"eV": 1.35, "percent_on_the_guest": 28}, "lowest_empty_orbital": {"eV": 3.86, "percent_on_the_guest": 1}}}}, "HSE06": {"moments_and_shares": "Hirshfeld's and Voronoi's, in our DFT code", "by_charge": {"+3": {"nearest_atoms_Å": {"S": [2.11, 2.12], "Se": [2.36], "Zn": [2.66]}, "largest_move_of_a_host_atom_Å": 0.67, "the_cell's_moment_μB": 0, "highest_filled_orbital": {"eV": -0.43, "percent_on_the_guest": 17}, "lowest_empty_orbital": {"eV": 2.57, "percent_on_the_guest": 24}}, "+1": {"nearest_atoms_Å": {"S": [2.14], "Zn": [2.24, 2.95], "Se": [2.33]}, "largest_move_of_a_host_atom_Å": 1.04, "the_cell's_moment_μB": 0, "highest_filled_orbital": {"eV": 0.54, "percent_on_the_guest": 34}, "lowest_empty_orbital": {"eV": 3.37, "percent_on_the_guest": 33}}, "0": {"nearest_atoms_Å": {"S": [2.03], "Zn": [2.28, 2.29, 3.26]}, "largest_move_of_a_host_atom_Å": 1.17, "the_cell's_moment_μB": 1, "moment_on_the_guest_μB": 0.62, "highest_filled_orbital": {"eV": 0.67, "percent_on_the_guest": 25}, "lowest_empty_orbital": {"eV": 2.69, "percent_on_the_guest": 57}}, "-1": {"nearest_atoms_Å": {"S": [2.1], "Zn": [2.26, 2.28, 2.45]}, "largest_move_of_a_host_atom_Å": 1.43, "the_cell's_moment_μB": 0, "highest_filled_orbital": {"eV": 1.45, "percent_on_the_guest": 33}, "lowest_empty_orbital": {"eV": 4.53, "percent_on_the_guest": 1}}}}, "DD-RSH-CAM": {"moments_and_shares": "Hirshfeld's and Voronoi's, in our DFT code", "by_charge": {"+5": {"nearest_atoms_Å": {"S": [2.04, 2.05, 2.07], "Se": [2.24]}, "largest_move_of_a_host_atom_Å": 2.89, "the_cell's_moment_μB": 0, "highest_filled_orbital": {"eV": -0.58, "percent_on_the_guest": 0}, "lowest_empty_orbital": {"eV": 3.05, "percent_on_the_guest": 18}}, "+3": {"nearest_atoms_Å": {"S": [2.11, 2.11], "Se": [2.34], "Zn": [2.68]}, "largest_move_of_a_host_atom_Å": 0.65, "the_cell's_moment_μB": 0, "highest_filled_orbital": {"eV": -0.39, "percent_on_the_guest": 18}, "lowest_empty_orbital": {"eV": 3.16, "percent_on_the_guest": 24}}, "+1": {"nearest_atoms_Å": {"S": [2.13], "Zn": [2.27, 2.96], "Se": [2.31]}, "largest_move_of_a_host_atom_Å": 1.07, "the_cell's_moment_μB": 0, "highest_filled_orbital": {"eV": 0.68, "percent_on_the_guest": 36}, "lowest_empty_orbital": {"eV": 4.07, "percent_on_the_guest": 32}}, "0": {"nearest_atoms_Å": {"S": [2.02], "Zn": [2.3, 2.31, 3.26]}, "largest_move_of_a_host_atom_Å": 1.17, "the_cell's_moment_μB": 1, "moment_on_the_guest_μB": 0.63, "highest_filled_orbital": {"eV": 0.84, "percent_on_the_guest": 27}, "lowest_empty_orbital": {"eV": 3.37, "percent_on_the_guest": 57}}, "-1": {"nearest_atoms_Å": {"S": [2.09], "Zn": [2.28, 2.3, 2.45]}, "largest_move_of_a_host_atom_Å": 1.42, "the_cell's_moment_μB": 0, "highest_filled_orbital": {"eV": 1.58, "percent_on_the_guest": 35}, "lowest_empty_orbital": {"eV": 5.18, "percent_on_the_guest": 1}}}}}, "structure": {"host": {"relaxed_in": "r²SCAN", "relaxed_by": "our DFT code", "cell": {"a": 5.459}, "sites": [["Zn", "4e", 0.2564, 0.2564, 0.2564], ["Se", "1a", 0, 0, 0], ["S", "3c", 0, 0.5, 0.5]], "starting_structure": "an ordered model of a disordered alloy, made by putting other elements into a structure from the Materials Project or the Crystallography Open Database and relaxing it with the learned potential PET-OMat"}, "defect_in_r²SCAN": {"supercell_vectors_Å": [[-5.459, -5.459, 5.459], [-5.459, 5.459, 5.459], [-5.459, 0.0, -10.918]], "the_16_nearest_atoms_from_the_guest_by_charge_Å": {"+3": [["S", -0.24, 0.37, -2.08], ["S", -0.31, -2.1, 0.26], ["Se", 2.34, 0.45, 0.38], ["Zn", -2.16, -1.0, -1.1], ["Zn", 1.17, 2.36, -0.89], ["Zn", 1.29, -0.7, 2.38], ["Zn", -1.61, 1.85, 1.78], ["Se", -3.15, 0.54, 0.42], ["S", -0.33, 0.58, 3.27], ["S", -0.35, 3.33, 0.46], ["Zn", 1.08, -3.56, -1.08], ["Zn", 1.1, -0.96, -3.62], ["S", 2.49, -2.27, -2.34], ["Zn", 3.87, -0.97, -1.03], ["Zn", -1.78, -3.61, 1.98], ["S", -3.27, -2.36, -2.41]], "+2": [["S", -0.6, -0.52, -1.93], ["Se", 2.14, -0.37, 0.77], ["Zn", 0.81, 2.21, -0.33], ["Zn", -2.11, -1.88, -0.47], ["Zn", 0.73, -1.76, 2.35], ["Zn", -1.89, 1.11, 2.25], ["S", -0.75, 2.88, 1.1], ["S", -0.62, -3.05, 0.91], ["Se", -3.31, -0.22, 0.81], ["S", -0.49, -0.2, 3.57], ["Zn", 0.87, -1.83, -3.3], ["S", 2.23, 2.67, -1.93], ["Zn", -1.98, 1.26, -3.22], ["Zn", 3.63, -1.78, -0.62], ["S", 2.16, -3.07, -1.86], ["Zn", 3.55, 1.27, 2.29]], "+1, not settled": [["S", -0.72, -0.73, -1.89], ["Zn", 0.7, 2.07, -0.4], ["Se", 2.09, -0.58, 0.91], ["Zn", -2.14, -1.99, -0.4], ["Zn", -1.86, 1.03, 2.24], ["Zn", 0.65, -1.89, 2.42], ["S", -0.77, 2.85, 1.17], ["S", -0.68, -3.18, 0.98], ["Se", -3.35, -0.31, 0.86], ["S", -0.53, -0.3, 3.65], ["Zn", -1.98, 1.06, -3.09], ["Zn", 0.8, -1.95, -3.22], ["S", 2.21, 2.65, -1.89], ["Zn", 3.55, -1.89, -0.55], ["S", 2.13, -3.19, -1.82], ["Zn", 3.43, 1.09, 2.3]], "0": [["S", -0.55, 1.94, 0.12], ["Zn", 1.32, -0.77, -1.67], ["Zn", -1.59, -0.91, 1.36], ["Zn", 1.28, 2.63, 1.34], ["S", 2.64, -2.03, -0.17], ["S", -0.14, -2.08, 2.75], ["S", -2.96, -1.98, -0.17], ["S", -0.15, -1.98, -2.98], ["Zn", -1.69, 2.64, -1.73], ["Se", 2.48, 0.87, 2.52], ["Zn", 1.18, -3.25, 1.2], ["Zn", -1.49, -3.22, -1.5], ["Se", -2.84, 0.82, 2.52], ["Se", 2.52, 0.9, -2.88], ["Zn", 3.9, -0.59, 1.17], ["Se", -2.87, 0.87, -2.85]], "-1": [["S", 0.2, -1.8, -1.05], ["Zn", 1.81, 0.94, 0.92], ["Zn", -1.04, 1.07, -1.71], ["Zn", -1.04, -2.0, 1.0], ["S", 0.4, 2.29, 2.34], ["S", -2.5, 2.36, -0.42], ["Se", -2.45, -0.59, 2.4], ["Zn", 2.06, -2.34, -2.08], ["Zn", -0.83, 0.76, 3.6], ["Zn", -3.66, 0.69, 0.73], ["Zn", -0.98, 3.56, 0.91], ["S", 0.31, 2.24, -3.18], ["S", 3.17, 2.26, -0.43], ["Se", 3.15, -0.55, 2.28], ["Se", -2.3, -0.53, -3.14], ["S", 0.4, -3.29, 2.33]]}}}, "notes": {"on all the methods": ["Charges from +5 to −3 were calculated, in a supercell of 48 atoms whose images lie 9.5 Å apart. There, at one mean-value k-point, away from Γ, VASP relaxed 212 defect structures with PBEsol, and then, with r²SCAN, the best at each charge that the defect held. A relaxation stops, often at its first step in the second functional, once it is predicted to gain under 4 meV more in the first or 8 meV in the second (16 after its first step), and that gain is counted. One that runs out of steps may have up to 50 meV left. The size correction (after Kumagai and Oba) uses a static permittivity of 8.8. Of the structures in PBEsol, 120 began from random places, at charges of +3, +2, +1, 0 and −1. An earlier best structure at each such charge was also relaxed further in PBEsol, towards a tolerance of 0.2 meV. Where PBEsol left other forms near the best there, the lowest few were relaxed in r²SCAN too. Last, 16 in PBEsol began from the best structure of a nearby charge. That stage, with its finds carried to nearby charges, lowered the first supercell's own state by 0.09 eV at 0. Since the first supercell's size can decide between close structures, three more of them, at charges of +1, 0 and −1, were relaxed in r²SCAN in a larger one too. So were two that came of relaxing a winner's structure at a nearby charge in the first supercell, at charges of +1 and 0. For the charge −1 such a structure lies 0.14 eV (4% of HSE06's gap) below the earlier choice there, and 0.09 eV above it in the first supercell. It takes that one's place in both cells. A structure that was replaced didn't go on to the hybrids, in which it could be the lower.", "Only its likeliest places and some random ones were calculated, so a lower one may have been missed.", "A guest that takes a host atom's site, and leaves that atom between the others, can count as this defect too, but the search often misses such forms. The values aren't compared with those of the two as separate defects, which may cost less.", "Only the nearest neighbours are listed, so longer bonds may be left out.", "Every value leaves out spin–orbit coupling, which in r²SCAN narrows the host's gap by 0.05 eV (2%).", "The host was relaxed with its symmetry kept. On a coarser k-mesh that both codes took, VASP's gap with the supercell's PAW files differs from our DFT code's in HSE06 by −0.020 eV (−0.7%), and in DD-RSH-CAM by −0.018 eV (−0.5%).", "DD-RSH-CAM's share of exact exchange comes from the electronic permittivity in r²SCAN, and wasn't made self-consistent. Fitted to the screening in the random-phase approximation on r²SCAN's bands, its inverse range is 1.28 Å⁻¹.", "The search can still miss a lower structure. In 91 settled defects of a random sample, twelve further random starting structures at each charge that they held lowered the least energy at some Fermi level by over 0.1 eV in 11, in r²SCAN's first supercell. The median of those falls was 0.4 eV (17% of the gap), and the largest 1.9 eV. Counting unstable charges too, 27 of 424 states fell by over 0.1 eV. This record's search had one more round than was tested there, and how often that still misses a structure wasn't measured.", "At a charge of 0, the search's last stage replaced its earlier state, for a gain of under 0.5 eV. That earlier state could still be the lower in a larger supercell or a hybrid.", "To scale any error here, 0.1 eV is 3.3% of this crystal's gap in HSE06. The tests and other runs of ours that the methods' notes cite mostly used earlier builds of the programs."], "on r²SCAN": ["Aligned by the mean electrostatic potential, HSE06's valence-band top lies 0.42 eV below r²SCAN's, and its conduction-band bottom 0.22 eV above r²SCAN's, whose gap is 2.40 eV with the supercell's settings. Unless it is said below, a deep level stays put while those edges move, so its depth changes by that edge's shift.", "With r²SCAN, VASP also relaxed the states that are stable or nearly so in a larger supercell, of 96 atoms whose images lie 13.4 Å apart, and corrected them likewise. That changed their energies by +0.03 eV at +3, −0.02 eV at +2, +0.02 eV at +1, +0.03 eV at 0 and −0.16 eV at −1. The results include those changes, while the structures and the relaxation that follows a capture are the first cell's. Any other charge takes the change of the nearest one that was repeated, or of that one's earlier structure where the larger cell chose another. Counting from the valence-band top, and with the structures that the larger cell chose, the first cell alone gave (+3/+2) at 0.44 eV; (+2/+1) at 0.46 eV; (+1/0) at 0.96 eV; (0/−1) at 2.32 eV. A still larger cell might move (0/−1) by up to as much again, either way.", "At a charge of −1, it has 1 S at 2.09 Å and 3 Zn at 2.24 to 2.46 Å, and one S atom has moved 1.4 Å away from it. At a charge of 0, with one unpaired electron and 66% of the atoms' spin on one P, it has 1 S at 2.02 Å and 2 Zn at 2.27 Å, and one S atom has moved 1.2 Å away from it. At a charge of +1, it has 1 S at 2.15 Å, 1 Zn at 2.22 Å and 1 Se at 2.35 Å, and one Zn atom has moved 1.0 Å away from it. At a charge of +2, with one unpaired electron and 38% of the atoms' spin on one P, it has 1 S at 2.09 Å, 1 Se at 2.31 Å and 1 Zn at 2.38 Å, and one Zn atom has moved 1.1 Å away from it. At a charge of +3, it has 2 S at 2.13 Å and 1 Se at 2.42 Å.", "At a charge of +5 it or the atoms near it can rearrange, but the best such structure that was found misses being stable by 0.69 eV where it comes nearest: it has 3 S at 2.05 to 2.10 Å and 1 Se at 2.27 Å, and one Zn atom has moved 2.9 Å away from it.", "At a charge of +1 the defect can capture an electron from the conduction-band bottom, which frees 2.07 eV. The atoms then rearrange, by 15.1 amu^½ Å in mass-weighted distance, and give 1.99 eV to phonons, so the emission peaks at 0.08 eV. Of that relaxation, 0.11 eV is the correction for the cell's size, mostly for the ions' polarisation beyond it. The motion and its forces are only those within the cell. An atom moves by 1.5 Å or more, even to the nearest copy of the final structure. Any error in HSE06's gap passes into these energies. So this capture's relaxation probably includes a step from one well to another, which one pair of parabolas doesn't describe, and no phonon energy, Huang–Rhys factor, barrier or width is given. By these energies so much of what the capture frees goes to phonons that it would hardly give light, so its peak is only for information. In our tests of an earlier version of this method in GaN, emission peaks were 0.15 to 0.9 eV too low, or 4 to 26% of its gap.", "The spin isn't settled, since in the first supercell, with two unpaired electrons the charge of +1 lies only about 0.05 eV higher than with none.", "With the Fermi level at the valence-band top, the formation energy is 10.11 eV at a charge of −2 and 13.73 eV at −3. By these runs those charges are never stable, and in a larger cell the defect may not keep them.", "At a charge of +4, where it isn't stable, the last carriers may be the band's own, which only so small a cell holds near the defect. The size correction reaches 5.2 eV in the first supercell, so the energy at a charge of +5, +4 and +3 is less sure. The level (+3/+2) lies inside r²SCAN's own valence band, and would leave the gap if it moved with that edge to HSE06's. The charge +2 is stable by only 0.05 eV, which is within this method's error, so it may not be stable at all. HSE06 often makes so wide a gap too narrow, by a few tenths of an eV or, in the widest, by over 2 eV, so levels may lie further from one edge or both than is given, and one just inside the true gap may be missed. The edges' error also passes into the formation energies of charged states, and of those with a shallow or localised carrier.", "The chemical potentials rest on energies at 0 K in r²SCAN, by our DFT code, of the elements, the host and any competing phases, each relaxed within its symmetry and searched for lower magnetic states in small cells. Those phases were picked from lists of known and predicted crystals by earlier calculations and learned potentials' estimates, so one may have been missed. Unmeasured cells that seem to be only the host with a little of the guest weren't counted."], "on HSE06": ["Our DFT code then relaxed the perfect cell and ten of the defect's structures in HSE06, on the same lattice. The perfect cell's atoms hardly moved. The valence-band top and the gap of 3.03 eV are HSE06's by our DFT code for the crystal's own cell, whose atoms were relaxed likewise, but on a k-mesh and with its symmetry kept. That hardly changed the gap.", "At each structure's end our DFT code searched for a lower electronic state, with the net spin free. The atoms were held in that search, so it can miss a state that is lower only once they have moved. For the states that count it found none more than 0.03 eV lower.", "With r²SCAN, VASP also relaxed the states that are stable or nearly so in a larger supercell, of 96 atoms whose images lie 13.4 Å apart, and corrected them likewise. That changed their energies by +0.03 eV at +3, −0.02 eV at +2, +0.02 eV at +1, +0.03 eV at 0 and −0.16 eV at −1. HSE06 wasn't run in that cell, and its energies at those charges are given the same changes. A still larger cell might move a level by up to as much again, either way. Any other charge takes the change of the nearest one that was repeated, or of that one's earlier structure where the larger cell chose another.", "As the Fermi level rises through the gap, the defect's charge goes from +3 to +1, then 0, then −1. (+3/+1) lies 0.48 eV above the valence-band top and 2.56 eV below the conduction-band bottom. It takes more than one electron at once, but there the charge +2 lies 0.06 eV higher, so near that a negative U isn't shown. (+1/0) lies 1.17 eV above the valence-band top and 1.86 eV below the conduction-band bottom. (0/−1) lies 2.07 eV above the valence-band top and 0.96 eV below the conduction-band bottom.", "Counting from the valence-band top, the study from r²SCAN's energies, in the same gap, has (+3/+2) at 0.39 eV; (+2/+1) at 0.49 eV; (+1/0) at 0.96 eV; (0/−1) at 2.13 eV.", "At a charge of −1, it has 1 S at 2.10 Å and 3 Zn at 2.26 to 2.45 Å, and one S atom has moved 1.4 Å away from it. At a charge of 0, with one unpaired electron and 62% of the atoms' spin on one P, it has 1 S at 2.03 Å and 2 Zn at 2.28 Å, and one S atom has moved 1.2 Å away from it. At a charge of +1, it has 1 S at 2.14 Å, 1 Zn at 2.24 Å and 1 Se at 2.33 Å, and one Zn atom has moved 1.0 Å away from it. At a charge of +3, it has 2 S at 2.12 Å and 1 Se at 2.36 Å.", "At a charge of +5 it can rearrange, but the best such structure that was found misses being stable by 0.71 eV where it comes nearest: it has 3 S at 2.05 to 2.09 Å and 1 Se at 2.25 Å, and one Zn atom has moved 2.9 Å away from it.", "The defect's own relaxation in HSE06 gained 0.01 eV at +5, 0.02 eV at +4, 0.03 eV at +3, 0.02 eV at +2, 0.02 eV at +1, 0.01 eV at 0, 0.01 eV at −1, 0.02 eV at −2 and 0.01 eV at −3.", "At a charge of +1 the defect can capture an electron from the conduction-band bottom, which frees 1.86 eV. The atoms then rearrange, by 15.4 amu^½ Å in mass-weighted distance, and give 2.01 eV to phonons, which is more than that, so it gives off no light. Of that relaxation, 0.12 eV is the correction for the cell's size, mostly for the ions' polarisation beyond it. The motion and its forces are only those within the cell. An atom moves by 1.5 Å or more, even to the nearest copy of the final structure. Any error in HSE06's gap passes into these energies. So this capture's relaxation probably includes a step from one well to another, which one pair of parabolas doesn't describe, and no phonon energy, Huang–Rhys factor, barrier or width is given. This hybrid's light, as it's calculated here, wasn't checked against measurement.", "HSE06 often makes so wide a gap too narrow, by a few tenths of an eV or, in the widest, by over 2 eV, so levels may lie further from one edge or both than is given, and one just inside the true gap may be missed."], "on DD-RSH-CAM": ["Our DFT code then relaxed the perfect cell and ten of the defect's structures in DD-RSH-CAM, on the same lattice. The perfect cell's atoms hardly moved. The valence-band top and the gap of 3.71 eV are DD-RSH-CAM's by our DFT code for the crystal's own cell, whose atoms were relaxed likewise, but on a k-mesh and with its symmetry kept. That widened the gap by 0.01 eV. DD-RSH-CAM's share of exact exchange falls from 100% at short range to 18% at long range, which is the inverse of the crystal's electronic permittivity, and is half way between at 0.4 Å.", "At each structure's end our DFT code searched for a lower electronic state, with the net spin free. The atoms were held in that search, so it can miss a state that is lower only once they have moved. For the states that count it found none more than 0.03 eV lower.", "With r²SCAN, VASP also relaxed the states that are stable or nearly so in a larger supercell, of 96 atoms whose images lie 13.4 Å apart, and corrected them likewise. That changed their energies by +0.03 eV at +3, −0.02 eV at +2, +0.02 eV at +1, +0.03 eV at 0 and −0.16 eV at −1. DD-RSH-CAM wasn't run in that cell, and its energies at those charges are given the same changes. A still larger cell might move a level by up to as much again, either way. Any other charge takes the change of the nearest one that was repeated, or of that one's earlier structure where the larger cell chose another.", "As the Fermi level rises through the gap, the defect's charge goes from +5 to +3, then +1, then 0, then −1. (+5/+3) lies 0.11 eV above the valence-band top and 3.60 eV below the conduction-band bottom. It takes more than one electron at once (negative U), and there the charge +4 lies 0.31 eV higher. (+3/+1) lies 0.84 eV above the valence-band top and 2.86 eV below the conduction-band bottom. It takes more than one electron at once, but there the charge +2 lies 0.04 eV higher, so near that a negative U isn't shown. (+1/0) lies 1.65 eV above the valence-band top and 2.05 eV below the conduction-band bottom. (0/−1) lies 2.44 eV above the valence-band top and 1.27 eV below the conduction-band bottom.", "Counting from the valence-band top, the study from r²SCAN's energies, in HSE06's gap of 3.0 eV, has (+3/+2) at 0.39 eV; (+2/+1) at 0.49 eV; (+1/0) at 0.96 eV; (0/−1) at 2.13 eV. That puts (+3/+2) 2.64 eV, (+2/+1) 2.54 eV, (+1/0) 2.07 eV and (0/−1) 0.90 eV below HSE06's conduction-band bottom.", "At a charge of −1, it has 1 S at 2.09 Å and 3 Zn at 2.28 to 2.45 Å, and one S atom has moved 1.4 Å away from it. At a charge of 0, with one unpaired electron and 63% of the atoms' spin on one P, it has 1 S at 2.02 Å and 2 Zn at 2.31 Å, and one S atom has moved 1.2 Å away from it. At a charge of +1, it has 1 S at 2.13 Å, 1 Zn at 2.27 Å and 1 Se at 2.31 Å, and one Zn atom has moved 1.1 Å away from it. At a charge of +3, it has 2 S at 2.11 Å and 1 Se at 2.34 Å. At a charge of +5, it has 3 S at 2.04 to 2.07 Å and 1 Se at 2.24 Å, and one Zn atom has moved 2.9 Å away from it.", "The defect's own relaxation in DD-RSH-CAM gained 0.04 eV at +5, 0.05 eV at +4, 0.06 eV at +3, 0.05 eV at +2, 0.04 eV at +1, 0.02 eV at 0, 0.03 eV at −1, 0.05 eV at −2 and 0.07 eV at −3.", "At a charge of +1 the defect can capture an electron from the conduction-band bottom, which frees 2.05 eV. The atoms then rearrange, by 15.7 amu^½ Å in mass-weighted distance, and give 2.03 eV to phonons, so the emission peaks at 0.03 eV. Of that relaxation, 0.12 eV is the correction for the cell's size, mostly for the ions' polarisation beyond it. The motion and its forces are only those within the cell. An atom moves by 1.5 Å or more, even to the nearest copy of the final structure. Any error in DD-RSH-CAM's gap passes into these energies. So this capture's relaxation probably includes a step from one well to another, which one pair of parabolas doesn't describe, and no phonon energy, Huang–Rhys factor, barrier or width is given. By these energies so much of what the capture frees goes to phonons that it would hardly give light, so its peak is only for information. This hybrid's light, as it's calculated here, wasn't checked against measurement.", "That near the valence-band top, and at so high a charge, (+5/+3) may not lie in the gap at all, given the error of the correction for the cell's size. At a charge of +5 the correction for the cell's size is 4.3 eV. It takes the charge as a point, and hasn't been tested here at so high a charge, so what rests on that state is less sure than usual.", "At a charge of +5 it has in effect taken one Zn's site in the first supercell, so the atom without a site is the host's."]}, "run_times": ["HSE06 single point, with a search for lower states, in our DFT code, 2 runs (48 to 49 atoms): 111 to 167 s each on 8 vCPUs (AMD EPYC, Intel Xeon).", "HSE06 relaxation, with a search for lower states, in our DFT code, 12 runs (48 to 49 atoms): 55 to 829 s each on 8 vCPUs (AMD EPYC, Intel Xeon).", "HSE06 band edges of the host in our DFT code (8 atoms): 5 s on 16 vCPUs (AMD EPYC).", "HSE06 relaxation of the host's own cell in our DFT code (8 atoms): 12 s on 8 vCPUs (AMD EPYC).", "HSE06 band edges of the host in our DFT code (8 atoms): 9 s on 8 vCPUs (AMD EPYC).", "DD-RSH-CAM single point, with a search for lower states, in our DFT code, 2 runs (48 to 49 atoms): 128 to 426 s each on 8 vCPUs (AMD EPYC, Intel Xeon).", "DD-RSH-CAM relaxation, with a search for lower states, in our DFT code, 12 runs (48 to 49 atoms): 63 to 856 s each on 8 vCPUs (AMD EPYC, Intel Xeon).", "DD-RSH-CAM band edges of the host in our DFT code (8 atoms): 8 s on 16 vCPUs (AMD EPYC).", "DD-RSH-CAM relaxation of the host's own cell in our DFT code (8 atoms): 11 s on 8 vCPUs (AMD EPYC).", "DD-RSH-CAM band edges of the host in our DFT code (8 atoms): 12 s on 8 vCPUs (AMD EPYC).", "HSE06 single point of a reference in our DFT code (4 atoms): 9 s on 8 vCPUs (AMD EPYC).", "r²SCAN single point, with a search for lower states, in our DFT code, 6 runs (48 to 49 atoms): 29 to 176 s each on 8 vCPUs (AMD EPYC, Intel Xeon).", "r²SCAN single point of a reference in our DFT code (4 atoms): 4 s on 8 vCPUs (AMD EPYC).", "G₀W₀ of the host in our DFT code (8 atoms): 8 s on 16 vCPUs (AMD EPYC).", "G₀W₀ of a doped supercell in our DFT code, 3 runs (49 atoms): 78 to 203 s each on 16 vCPUs (AMD EPYC)."]}